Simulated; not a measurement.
{"formula": "Ba3Y2O5F2", "space_group": "I4/mmm", "property": "band gap", "method": {"name": "HSE06, without phonons or spin–orbit coupling, but for the values that name the coupling", "program": "dft"}, "notes": ["Coordinates of k are in the reciprocal axes of the conventional cell."], "values": {"band_gap_eV": 5.22, "gap_type": "direct", "valence_top_at": "Γ", "conduction_bottom_at": "Γ", "least_direct_gap_eV": 5.22, "band_gap_with_spin_orbit_eV": 5.17}, "structure": {"cell": {"a": 4.399, "c": 22.491}, "sites": [["Ba", "2a", 0, 0, 0], ["Ba", "4e", 0, 0, 0.1765], ["Y", "4e", 0, 0, 0.4043], ["O", "2b", 0, 0, 0.5], ["O", "8g", 0, 0.5, 0.1075], ["F", "4e", 0, 0, 0.2947]], "relaxed_in": "r²SCAN", "starting_structure": "a calculated one, made by putting other elements into a structure from the Materials Project or the Crystallography Open Database and relaxing it with the learned potential PET-OMat"}, "ground_state": {"method": "r²SCAN", "program": "dft", "energy_above_hull_meV_per_atom": 21, "band_gap_eV": 4.27, "magnetic_order": "none"}, "notes_on_the_results": {"notes": ["The valence bands are as high at the zone-boundary point k = (0, 0, 1), to within 0.01 eV.", "The gap with spin–orbit coupling is HSE06's, less the 0.05 eV that the coupling takes from the gap in r²SCAN on this structure."], "on_the_method": {"known_error": "In our tests on crystals other than halides to which it gave 4 to 6 eV, HSE06 missed 14 measured band gaps by 0.4 eV on average, nearly always too narrow, and 28 edges of absorption by as much, either way."}}, "run_times": {"this_property": ["HSE06 single point with band energies (12 atoms, 25 k-points, bands at 4 k-points): 19 s on 16 vCPUs (AMD EPYC).", "r²SCAN+SOC single point with band energies (12 atoms, 49 k-points, with a search for the band edges over many further k-points): 17 s on 16 vCPUs (AMD EPYC).", "Together these used 9.6 vCPU-minutes.", "Of these, the runs added for a study of the band edges with spin–orbit coupling (methods run: r²SCAN+SOC) used 4.5 vCPU-minutes.", "A calculation may also rest on runs that weren't added for it."]}}